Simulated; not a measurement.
{"formula": "BaLa2In2O7", "space_group": "P4_2/mnm", "property": "lattice thermal conductivity", "of": {"temperature_K": 300}, "method": {"name": "the phonons' Boltzmann equation with three-phonon, four-phonon and isotope scattering, and wave-like tunnelling between branches, on forces from r²SCAN", "program": "The DFT code, phono3py 4.13 and FourPhonon 1.3, with our own scripts for the force constants", "known_error": "In our test of r²SCAN near 300 K on 7 crystals with such strongly damped phonons, it was typically a factor of 1.4 from the measured value, and mostly too low."}, "notes": ["The conductivity is a mean over directions, for the perfect lattice as it is at 0 K, whether or not that survives to this temperature.", "The force constants were fitted to the forces in 30 randomly displaced supercells, with Born charges found by perturbation theory with r²SCAN.", "The strongest bonds set the cubic forces' share, which says little of a loosely held atom.", "The carriers' medians are weighted by the heat that each mode carries, and that of the free path needn't be the product of the other two. These medians follow whichever modes still carry the heat, so more scattering can raise them.", "Branches are counted from the lowest at each wavevector.", "The phonons' mesh has 75 wavevectors, and a listed mode's share of the heat is that of all its equivalent wavevectors together. The modes nearest Γ also stand for the longer waves that the mesh misses, so their shares, and those of the lowest frequencies, depend on the mesh.", "Tunnelling between branches is in the conductivity, and is left out of the shares of the heat and of the medians.", "Wavevectors q are in the reciprocal axes of the conventional cell.", "The remaining notes are on the crystal's structure and ground state.", "The gap in r²SCAN is typically 20 to 30% too narrow, by our tests."], "caution": "Some of these results are doubtful; see the notes after them.", "structure": {"cell": {"a": 5.942, "c": 20.798}, "sites": [["Ba", "4f", 0.2421, 0.2421, 0], ["La", "8j", 0.2257, 0.2257, 0.1846], ["In", "8j", 0.2424, 0.2424, 0.3989], ["O", "4e", 0, 0, 0.0914], ["O", "4e", 0, 0, 0.3679], ["O", "4g", 0.2969, 0.7031, 0], ["O", "8h", 0, 0.5, 0.1131], ["O", "8j", 0.3136, 0.3136, 0.29]], "relaxed_in": "r²SCAN", "starting_structure": "a measured one from the Crystallography Open Database"}, "values": {"conductivity_W_per_m_K": 2.3, "conductivity_by_axis_W_per_m_K": {"a": 2.4, "b": 2.4, "c": 2.1}, "isotopically_pure_conductivity_W_per_m_K": 2.3, "conductivity_in_100_nm_grains_W_per_m_K": 1.9, "conductivity_by_axis_within_one_100_nm_grain_W_per_m_K": {"a": 2.0, "b": 2.0, "c": 1.6}, "frequency_below_which_heat_is_carried_in_100_nm_grains_cm-1": {"50%": 55, "90%": 259}, "percent_of_heat_by_the_lowest_three_branches_in_100_nm_grains": 45, "lattice_thermal_diffusivity_mm2_per_s": 0.99, "isochoric_heat_capacity_MJ_per_m3_K": 2.31, "heat_carriers": {"median_free_path_nm": 27, "median_speed_km_per_s": 2.4, "median_lifetime_ps": 11, "percent_of_heat_capacity_that_carries_half_the_heat": 0.43}, "frequency_below_which_heat_is_carried_cm-1": {"50%": 45, "90%": 205}, "percent_of_heat_by_frequency_cm-1": {"0 to 50": 60, "50 to 100": 19, "100 to 150": 7, "150 to 200": 5, "200 to 250": 3, "250 to 300": 1, "300 to 350": 1, "350 to 400": 1, "over 400": 5}, "percent_of_heat_by_branch": {"1": 17, "2": 29, "3": 10, "4": 6, "5": 3, "6": 5, "7 to 144": 30}, "modes_that_carry_the_most_heat": [{"branch": 2, "at": "q = (1/5, 0, 0)", "equivalent_wavevectors": 4, "frequency_cm-1": 33, "speed_km_per_s": 2.8, "lifetime_ps": 25, "percent_of_heat": 8.9}, {"branch": 2, "at": "q = (1/5, 0, 1/3)", "equivalent_wavevectors": 8, "frequency_cm-1": 35, "speed_km_per_s": 2.4, "lifetime_ps": 16, "percent_of_heat": 6.8}, {"branch": 3, "at": "q = (0, 0, 1/3)", "equivalent_wavevectors": 2, "frequency_cm-1": 28, "speed_km_per_s": 5.3, "lifetime_ps": 32, "percent_of_heat": 6.7}, {"branch": 1, "at": "q = (1/5, 0, 1/3)", "equivalent_wavevectors": 8, "frequency_cm-1": 33, "speed_km_per_s": 2.5, "lifetime_ps": 12, "percent_of_heat": 5.1}, {"branch": 1, "at": "q = (1/5, 0, 0)", "equivalent_wavevectors": 4, "frequency_cm-1": 32, "speed_km_per_s": 2.6, "lifetime_ps": 16, "percent_of_heat": 5.0}, {"branch": 1, "at": "q = (0, 0, 1/3)", "equivalent_wavevectors": 2, "frequency_cm-1": 16, "speed_km_per_s": 2.9, "lifetime_ps": 67, "percent_of_heat": 4.4}, {"branch": 2, "at": "q = (0, 0, 1/3)", "equivalent_wavevectors": 2, "frequency_cm-1": 16, "speed_km_per_s": 2.9, "lifetime_ps": 67, "percent_of_heat": 4.4}, {"branch": 2, "at": "q = (1/5, 1/5, 1/3)", "equivalent_wavevectors": 8, "frequency_cm-1": 46, "speed_km_per_s": 2.5, "lifetime_ps": 11, "percent_of_heat": 3.9}], "heat_capacity_weighted_anharmonic_linewidth_percent_of_frequency": 4.4, "cubic_forces_at_classical_thermal_displacements_percent_of_harmonic": 17, "four_phonon_percent_of_heat_carrying_phonons_scattering": 8, "tunnelling_percent_of_conductivity": 29}, "ground_state": {"method": "r²SCAN", "program": "dft", "energy_above_hull_meV_per_atom": 0, "magnetic_order": "none"}, "notes_on_the_results": {"notes": ["The conductivity would be 7% higher without four-phonon scattering, and unchanged in the relaxation-time approximation.", "Our own correction for the longest sound waves, which phono3py's mesh samples poorly, gives 8% of the conductivity.", "The grains' walls are taken to scatter every phonon. The conductivity in grains includes 0.66 W/(m K) of tunnelling, which was calculated again with the walls' scattering added to the modes' widths. The values by axis within one grain include tunnelling.", "Tunnelling isn't calculated again for the mean values without four-phonon scattering and with one isotope of each element, but is held at 0.66 W/(m K).", "By the fitted force constants, the lowest optical mode at Γ is 45 cm⁻¹, moving the atoms mostly perpendicular to c, with 60% of its kinetic energy on La, 26% on In and 14% on O; and the lowest mode of the waves that double the cell, at Z, is 23 cm⁻¹, moving the atoms mostly perpendicular to c, with 37% of its kinetic energy on La, 30% on In, 19% on Ba and 14% on O. Under 40 cm⁻¹ the fit can be off by tens of cm⁻¹, and can hide a weak instability. A mode can be low because its atoms are heavy, so these shares needn't show which atom is held most loosely.", "At 300 K its phonons are strongly damped. Heat then also shifts their frequencies, which is left out, and can change the value by a third or more.", "A separate calculation of its harmonic spectrum, by frozen waves, found no imaginary mode at its own wavevectors."]}, "run_times": {"this_property": ["Drawing of randomly displaced supercells: 4 s on 4 vCPUs (Intel Xeon).", "r²SCAN single point, 34 runs: from 21 s (192 atoms, 1 k-point) to 1.7 min (240 atoms, 3 k-points) on 16 vCPUs (AMD EPYC), summing to 27 min.", "r²SCAN DFPT permittivity and Born charges with their ground state (48 atoms, 16 k-points, further k-points of its own for the field's response): 76 s on 16 vCPUs (AMD EPYC).", "phono3py and FourPhonon, phonon Boltzmann transport with three-phonon scattering and randomly sampled four-phonon processes, after a fit of force constants to given forces (48 atoms, 75 three-phonon q-points): 8.8 min on 16 vCPUs (AMD EPYC).", "Together these used 10 vCPU-hours."]}}